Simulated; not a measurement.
{"formula": "ScCu2Zn10", "space_group": "Fmmm", "property": "orbital make-up of the electronic states", "method": {"name": "r²SCAN, with Löwdin's projections of the states", "program": "our DFT code", "known_error": "In our tests on 61 crystals, our DFT code and VASP agreed within 0.05 eV on a centre and 1 point on a share nine times in ten, but another choice of orbitals often changes a share by 10 to 60% of itself, and typically moves a centre by 0.1 eV, or by 0.3 for an early metal's d and 0.7 for a metal's p."}, "notes": ["Our DFT code projects the states on free atoms' orbitals, made orthogonal by Löwdin's method, and our own script averages over energy, so counts and shares are approximate.", "A shell's centre is the mean energy of the middle 80% of its filled states, over all its element's atoms, and its marks are the means around their 10% and 90% points. Its count includes its share of the bonds, so a formally empty shell has one too.", "In our tests against measurement (in arXiv:1505.05245 and arXiv:2007.11150), r²SCAN put the d states of Zn and Cd 1.6 to 3.2 eV too high.", "Energies are from the Fermi level, and states are counted down to −12 eV, or −17 for Sc 3d and Zn 3d. A shell may have gaps between its marks, so its centre is a mean and needn't be a level. Weight in a distant band can pull a mark far out, and the centre too.", "Densities of states are of both spins, and are converged to about 5%, except beside narrow peaks and in dips. Those at the Fermi level are averaged over about 0.1 eV, so beside a steep edge they take in its tail.", "The d shell of Sc is wide enough to take in part of the neighbours' states, so its weight in the filled states and at the Fermi level can be too high."], "caution": "Some of these results are doubtful; see the notes after them.", "values": {"filled_shells": {"Sc 3d": {"electrons_per_atom": 2.3, "centre_eV": -1.53, "lower_mark_eV": -5.8, "upper_mark_eV": -0.2}, "Cu 3d": {"electrons_per_atom": 9.8, "centre_eV": -3.42, "lower_mark_eV": -4.5, "upper_mark_eV": -2.5}, "Zn 3d": {"electrons_per_atom": 10.0, "centre_eV": -7.69, "lower_mark_eV": -8.4, "upper_mark_eV": -7.1}}, "states_at_the_fermi_level_per_eV_per_atom": 0.35, "mean_states_per_eV_per_atom_in_ranges_from_the_fermi_level": {"−1.5 to 0 eV": 0.35, "−0.3 to 0 eV": 0.38, "0 to 0.3 eV": 0.28, "0 to 1.5 eV": 0.25}, "shares_at_the_fermi_level_percent": {"Sc 3d": 29, "Cu 3d": 5, "Zn 3d": 2, "the rest": 64}, "states_at_the_fermi_level_per_eV_per_atom_of_its_element": {"Sc 3d": 1.31, "Cu 3d": 0.11, "Zn 3d": 0.009}}, "structure": {"cell": {"a": 4.96, "b": 12.2, "c": 12.231}, "sites": [["Sc", "4a", 0, 0, 0], ["Cu", "8e", 0.25, 0.25, 0], ["Zn", "8d", 0.25, 0, 0.25], ["Zn", "16m", 0, 0.1088, 0.3949], ["Zn", "16m", 0, 0.1775, 0.1702]], "relaxed_in": "r²SCAN", "starting_structure": "a calculated one from the Alexandria database"}, "ground_state": {"method": "r²SCAN", "program": "our DFT code", "energy_above_hull_meV_per_atom": 8, "magnetic_order": "none"}, "notes_on_the_results": {"notes": ["Within 1.5 eV of the Fermi level the density of states, per eV and atom and averaged over about 0.1 eV, is highest (0.41) at −0.30 eV. Within 1.5 eV of the Fermi level it is lowest (0.20) at +0.55 eV.", "The rest of the states lies in shells that aren't named, such as most elements' outer s, or in no orbital, as between the atoms. At the Fermi level it is so large that the named shells are a poor description. Most metals' empty p shells aren't projected on, so their neighbours' counts and shares take in part of that weight."]}, "run_times": {"this_property": ["Our DFT code, r²SCAN single point with density of states (13 atoms, 8×8×8 k-mesh, 15×15×15 k-mesh for the density of states): 54 s on 16 vCPUs (AMD EPYC)."]}}